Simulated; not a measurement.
{"formula": "AgIn2SbTe2", "space_group": "Cmc2_1", "property": "point defect", "of": {"defect": "N on Te's site"}, "method": {"name": "DD-RSH-CAM supercell at one k-point, with the atoms held where r²SCAN+rVV10 left them after a search in PBEsol, and corrected for its size", "program": "VASP 6.6.1, with our DFT code for the band gap and the permittivities, and pydefect 0.10.1 for the correction", "known_error": "Four deep acceptors' levels were 0.4 to 1.2 eV deeper than measured."}, "notes": ["Only the nearest neighbours are listed, so longer bonds may be left out.", "A shallow level's depth isn't the hybrid's own, since the model takes its mass and permittivity from the study in r²SCAN.", "The remaining notes are on the crystal's structure and ground state.", "r²SCAN+rVV10 puts Cu's and Ag's filled d levels too high, so such a compound's gap is typically 0.6 to 1.1 eV too narrow, and can close."], "caution": "Some of these results are doubtful; see the notes after them.", "structure": {"cell": {"a": 13.727, "b": 7.895, "c": 7.571}, "sites": [["Ag", "4a", 0, 0.1789, 0], ["In", "8b", 0.154, 0.3202, 0.4859], ["Sb", "4a", 0, 0.1376, 0.3532], ["Te", "8b", 0.168, 0.3369, 0.8666]], "relaxed_in": "r²SCAN+rVV10", "starting_structure": "a calculated one from the Alexandria database"}, "values": {"host_band_gap_eV": 0.55, "stable_charges": [0, -1], "transition_levels": [{"charges": "0/-1", "above_valence_band_eV": 0.07, "below_conduction_band_eV": 0.48, "kind": "shallow acceptor"}]}, "ground_state": {"method": "r²SCAN+rVV10", "program": "our DFT code", "energy_above_hull_meV_per_atom": 85, "magnetic_order": "none"}, "notes_on_the_results": {"notes": ["Those differ slightly, which adds to the error of any difference between the runs, and can by itself fail a check.", "Charges from +1 to −1 were calculated, in a supercell of 48 atoms whose images lie 10.9 Å apart. There, at one mean-value k-point, away from Γ, VASP relaxed ten defect structures with PBEsol, and then, with r²SCAN+rVV10, the best at each charge that the defect held. A relaxation stops, often at its first step in the second functional, once it is predicted to gain under 4 meV more in the first or 8 meV in the second, and that gain is counted. One that runs out of steps may have up to 50 meV left. The size correction (after Kumagai and Oba) uses a static permittivity of 13.1 to 16.0 by axis, from our DFT code's perturbation theory with r²SCAN. That functional gives this crystal a direct gap of only 0.37 eV, so the permittivity is a rough one, from a coarse k-mesh that avoids the points of high symmetry.", "VASP then ran DD-RSH-CAM on two of the defect's structures and on the perfect cell, with the atoms held. Those are the states that were stable in r²SCAN or might become so, and the hybrid hasn't tested any other charge. The valence-band top is the perfect cell's highest level, moved by r²SCAN's step from its k-point to the true top, and the gap of 0.5 eV is DD-RSH-CAM's by our DFT code. These values leave out spin–orbit coupling, which narrows the ground state's gap by 0.08 eV. DD-RSH-CAM's share of exact exchange falls from 100% at short range to 8% at long range, which is the inverse of the crystal's electronic permittivity, and is half way between at 0.4 Å.", "As the Fermi level rises through the gap, the defect's charge goes from 0 to −1. (0/−1) is shallow: no deeper state of its hole was found, and a hydrogen-like model with a calculated band mass of 1 free-electron masses binds it by roughly 0.068 eV. No positive state was found to be stable in the gap.", "Counting from the valence-band top, the study from r²SCAN+rVV10's energies, in HSE06's gap of 0.5 eV, has (0/−1) shallow, about 0.068 eV from the valence-band top by a hydrogen-like model.", "At a charge of −1, it has 3 In at 2.18 Å and 1 Ag at 2.33 Å, where Te had 1 Ag at 2.81 Å and 3 In at 2.86 to 2.89 Å."]}, "run_times": {"this_property": ["Our DFT code, r²SCAN DFPT permittivity and Born charges with their ground state (12 atoms, 96 k-points, further k-points of its own for the field's response): 6.6 min on 16 vCPUs (Intel Xeon).", "Our DFT code, RPA@r²SCAN dielectric matrix at one q-point with its ground state (12 atoms, 1 k-point, 1,711 empty bands, 150 eV screening cutoff): 54 s on 16 vCPUs (Intel Xeon).", "Our DFT code, DD-RSH-CAM single point, 2 runs (12 atoms, 36 k-points): 3.5 to 3.8 min each on 16 vCPUs (Intel Xeon).", "Our DFT code, DD-RSH-CAM's screened stand-in single point with band energies, 2 runs (12 atoms, 36 k-points): 4.0 min (bands at 3 k-points) and 4.4 min (bands at 4 k-points) on 16 vCPUs (Intel Xeon).", "Our DFT code, r²SCAN single point, 2 runs (12 atoms): 17 s (3×3×3 k-mesh) and 32 s (96 k-points) on 4 vCPUs (AMD EPYC).", "Our DFT code, r²SCAN single point with band energies (12 atoms, 72 k-points, bands at 76 k-points): 24 s on 16 vCPUs (AMD EPYC).", "Our DFT code, r²SCAN single point with band energies, 5 runs (12 atoms, 72 k-points): from 34 s (bands at 7 k-points) to 37 s (bands at 10 k-points) on 4 vCPUs (AMD EPYC), summing to 2.9 min.", "Our DFT code, HSE06 single point with band energies, 2 runs (12 atoms, 36 k-points): 3.8 min (bands at 4 k-points) and 5.8 min (bands at 3 k-points) on 16 vCPUs (Intel Xeon).", "Our DFT code, HSE06 single point (12 atoms, 36 k-points): 4.2 min on 16 vCPUs (Intel Xeon).", "Our DFT code, r²SCAN single point with band energies (12 atoms, 60 k-points, bands at 4 k-points): 22 s on 4 vCPUs (Intel Xeon).", "Our DFT code, r²SCAN DFPT permittivity and Born charges with their ground state (12 atoms, 3×3×3 k-mesh): 3.1 min on 16 vCPUs (AMD EPYC).", "Our DFT code, r²SCAN DFPT Γ-point phonons with their ground state (12 atoms, 3×3×3 k-mesh): 54 min on 16 vCPUs (Intel Xeon).", "pydefect, finite-size charge corrections, 10 runs: 2 to 3 s each on 4 vCPUs, summing to 24 s.", "Its runs, timed or not, include those on the perfect crystal, and the semilocal search for the defect's structures."]}}